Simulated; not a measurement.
{"material": "amorphous Si₄O₅N₂", "defect": "W in place of Si", "method": "These results are calculated by density functional theory, in the hybrid HSE06 unless a key names another functional. The film is modelled by 6 periodic cells, with no surface, which were chosen from 32 for a low energy, a wide gap and few dangling bonds. First learned NEP potentials quenched them from the melt at about 4 K/ps and a chosen density, with springs against gas molecules, and the learned PET-MAD-S 1.6 annealed those. r²SCAN then aged each by keeping whichever of over 100 local disturbances lowered it, and r²SCAN+rVV10 relaxed it to zero stress. Plain r²SCAN then relaxed its atoms once more. Each site is a random Si atom of a cell. The film only relaxes about the defect, and isn't melted or annealed with it, so an impurity that was there during growth may be bonded otherwise. Our plane-wave PAW DFT code relaxed each charge at fixed volume and spin, first in r²SCAN (500 eV) from distorted starts and from the neighbouring charges' structures, and then in HSE06 (450 eV) from the best of those, at the k-point (¼, ¼, ¼), with Γ too for the band edges. Spin–orbit coupling and zero-point motion are left out. Charged cells have Kumagai and Oba's correction, and vertical levels that of Gake et al., both in our own code, with the film's dielectric constants from perturbation theory in r²SCAN, at Γ in one to three of its cells.", "known_error": "In our tests, mostly on vacancies, H and main-group guests in oxides and nitrides, a site's thermodynamic level in HSE06 moved by 0.05 eV in VASP at the same structures (root mean square), by 0.2 in a cell four times as large, and by 0.2 with 60% more starts, which moved a mean of six sites by 0.1. Most hardly moved, and a few by 1 eV or more. Those starts moved HSE06's vertical levels by 0.4 eV, and formation energies in both HSE06 and r²SCAN by 0.2, apart from two sites in Si₃N₄. Where we compared them, HSE06's gaps of such cells lay from about 1.5 eV under measured ones (SiO₂ and AlN) to about 1 over (Nb₂O₅), so whether a level near an edge is in a real film's gap isn't settled.", "check_against_measurements": "We found no measured level of an identified defect in an amorphous nitride. In HSE06, eleven vertical levels in amorphous oxides were 0.9 eV from measured absorption, photoemission and detrapping energies (root mean square), which misses our bar of 0.6, though an absorption also has the attraction that these leave out. The error in a change was 1.2 eV, against 2.1 for predicting none. HSE06's thermodynamic levels in two silicate glasses failed against redox potentials in melts: under 80% of pairs were in order, and changes were worse than predicting none. A melt compensates each charge and these cells don't, and the errors follow the defect's charge, by about 1 eV for each unit.", "warnings": ["Some of these results are doubtful; see the notes after them."], "definitions": "A level is the Fermi level at which two relaxed charges are equal in energy, whatever barrier lies between them. A vertical level keeps the atoms of its first charge, and has no attraction between electron and hole. Each method's edges are its own highest filled and lowest empty levels of the same cell with nothing added. They can be tail states, and they and the film's own traps can lie on the miscoordinated atoms that a fast quench leaves. U is the level at which a charge gains an electron less that at which it loses one. It is given only at sites where every carrier is on or beside the defect, and the spin on the W changes in both steps with no bond between anions made or broken, so its mean needn't be the difference of the mean levels. A carrier counts as spread if under about half of it lies in a sphere of 15 atoms' volume. So small a cell can't hold a shallow, hydrogen-like state. A state with no unpaired electron is spin-restricted. Each method has its own state of each charge, which is the lowest that it found, except that one with a spread carrier has to be 0.7 eV lower to count, and one with a carrier trapped elsewhere 0.5 eV. Charges that weren't tried can be lower, as the film itself can trap further carriers. A bond is any contact within 0.45 Å of the covalent radii's sum that no third atom bridges at over 80°. Formation energies have the Fermi level at the method's own valence edge, and exchange atoms with bcc W and Si. They leave out what the glass itself gained, where undoing the defect shows a gain. If the W held all the change, its formal valence would be the charge plus 4. An atom's spin or share is that in its Voronoi cell.", "charges_tried": ["+2", "+1", "0", "−1"], "site": "6 of 6", "place_angstrom": [4.17, 3.78, 0.84], "bonds_of_the_Si_that_was_there_in_r2scan": "O at 1.61, O at 1.61, O at 1.62, N at 1.70 Å", "the_host_cells_atoms_by_number_of_bonds_in_r2scan": {"N": {"2": 1, "3": 19}, "O": {"2": 50}, "Si": {"3": 1, "4": 39}}, "structure_before_relaxing_made_from_the_r2scan_host": {"lattice_angstrom": [[11.639, 0.125, -0.219], [0.125, 11.409, -0.137], [-0.219, -0.137, 11.221]], "positions_angstrom": {"N1": [8.12, 10.41, 4.03], "N2": [9.36, 0.56, 6.52], "N3": [5.11, 6.68, 9.82], "N4": [4.92, 9.62, 1.82], "N5": [10.39, 4.58, 4.05], "N6": [7.69, 3.04, 0.42], "N7": [8.94, 5.2, 1.93], "N8": [-0.1, 7.8, 9.24], "N9": [3.77, 2.01, 8.81], "N10": [6.03, 2.82, 7.15], "N11": [2.62, 10.43, 1.35], "N12": [6.72, 1.04, 2.52], "N13": [0.15, 7.5, 0.45], "N14": [10.82, 1.34, 8.37], "N15": [5.14, 2.8, 1.83], "N16": [5.77, 8.65, 4.25], "N17": [9.09, 8.79, 10.3], "N18": [6.52, 9.17, 8.76], "N19": [7.24, 10.09, 6.27], "N20": [10.32, 3.21, 6.05], "O21": [1.63, 0.79, 9.92], "O22": [9.0, 10.52, 8.47], "O23": [10.14, 2.74, 1.54], "O24": [1.78, 6.83, 2.58], "O25": [3.99, 0.15, 11.02], "O26": [11.39, 1.98, 3.76], "O27": [6.8, 8.66, 0.02], "O28": [10.94, 6.97, 2.81], "O29": [6.47, 1.94, 9.36], "O30": [1.51, 8.33, 7.02], "O31": [6.81, 4.61, 9.1], "O32": [7.72, 3.83, 5.15], "O33": [6.71, 7.11, 2.31], "O34": [9.65, 4.24, 10.77], "O35": [1.25, 3.5, 5.06], "O36": [3.26, 4.7, 9.05], "O37": [4.26, 7.05, 2.67], "O38": [3.21, 3.71, 6.64], "O39": [8.88, 7.87, 1.41], "O40": [0.13, 2.66, 10.81], "O41": [3.54, 6.96, 7.78], "O42": [3.2, 2.75, 0.05], "O43": [8.24, 10.43, 1.23], "O44": [1.72, 5.82, 6.23], "O45": [9.09, 5.71, 6.29], "O46": [4.17, 9.08, 10.32], "O47": [1.31, 2.94, 8.44], "O48": [11.62, 4.85, 1.42], "O49": [5.34, 0.11, 7.84], "O50": [7.44, 6.06, 0.03], "O51": [4.67, 9.39, 6.62], "O52": [8.29, 7.85, 5.11], "O53": [3.16, 5.06, 4.18], "O54": [0.12, 10.09, -0.1], "O55": [5.31, 2.63, 4.48], "O56": [4.01, 0.62, 3.23], "O57": [0.45, 9.22, 2.4], "O58": [0.14, 0.42, 1.9], "O59": [3.25, 4.86, 1.61], "O60": [8.62, 7.87, 7.78], "O61": [3.39, 7.6, 5.29], "O62": [9.38, 0.69, 2.84], "O63": [10.71, 7.83, 6.32], "O64": [7.2, 1.27, 5.3], "O65": [5.22, 4.52, -0.13], "O66": [11.38, 10.12, 7.49], "O67": [0.38, 5.12, 10.25], "O68": [3.37, 9.87, 4.19], "O69": [2.34, 6.84, 10.17], "O70": [8.63, 2.96, 8.0], "Si71": [11.46, 4.39, -0.17], "Si72": [0.51, 1.89, 9.44], "Si73": [3.1, 5.95, 2.8], "Si74": [10.68, 1.49, 2.4], "Si75": [2.38, 4.53, 5.5], "Si76": [6.56, 2.73, 5.54], "Si77": [10.83, 8.68, 10.42], "Si78": [4.06, 10.2, 0.36], "Si79": [3.13, 1.33, 10.28], "Si80": [7.97, 6.51, 1.48], "Si81": [9.78, 2.12, 7.2], "Si82": [5.96, 10.03, 7.37], "Si83": [7.32, 9.12, 4.83], "Si84": [7.12, 3.17, 8.47], "Si85": [9.25, 4.4, 5.37], "Si86": [10.52, 5.41, 2.57], "Si87": [3.54, 6.28, 9.24], "Si88": [11.34, 3.29, 4.67], "Si89": [5.46, 8.11, 2.62], "Si90": [0.43, 7.6, 2.13], "Si91": [8.14, 11.36, 5.52], "Si92": [6.05, 5.34, 10.33], "Si93": [9.06, 3.79, 0.85], "Si94": [4.32, 8.9, 5.12], "Si95": [8.29, 9.09, 8.79], "Si96": [2.52, 7.18, 6.57], "Si97": [2.87, 3.36, 8.21], "Si98": [8.32, 9.03, 0.45], "Si99": [0.73, 6.69, 10.3], "Si100": [0.03, 8.41, 7.64], "Si101": [8.13, 11.3, 2.59], "Si102": [9.18, 7.32, 6.36], "Si103": [0.88, 10.41, 1.33], "Si104": [5.59, 8.34, 9.97], "Si105": [10.26, 11.23, 7.73], "Si106": [6.69, 2.3, 1.39], "Si107": [5.2, 1.7, 3.16], "Si108": [5.31, 1.65, 8.22], "Si109": [3.7, 10.49, 2.74], "W110": [4.17, 3.78, 0.84]}}, "gap_in_hse06_ev": 5.7, "gap_in_r2scan_ev": 4.69, "levels": [{"charges": "+2/+1", "above_valence_edge_in_hse06_ev": 1.06, "below_conduction_edge_in_hse06_ev": 4.64, "above_valence_edge_in_r2scan_ev": 0.5}, {"charges": "+1/0", "above_valence_edge_in_hse06_ev": 2.97, "below_conduction_edge_in_hse06_ev": 2.73, "above_valence_edge_in_r2scan_ev": 2.43}, {"charges": "0/−1", "above_valence_edge_in_hse06_ev": 3.96, "below_conduction_edge_in_hse06_ev": 1.74, "above_valence_edge_in_r2scan_ev": 3.1}], "vertical_levels": [{"from_charge": "+2", "to_charge": "+1", "above_valence_edge_in_hse06_ev": 2.23, "below_conduction_edge_in_hse06_ev": 3.47}, {"from_charge": "+1", "to_charge": "+2", "above_valence_edge_in_hse06_ev": -0.18, "below_conduction_edge_in_hse06_ev": 5.88, "notes_on_hse06": ["Here it lies within the valence band."]}, {"from_charge": "+1", "to_charge": "0", "above_valence_edge_in_hse06_ev": 4.04, "below_conduction_edge_in_hse06_ev": 1.66}, {"from_charge": "0", "to_charge": "+1", "above_valence_edge_in_hse06_ev": 1.84, "below_conduction_edge_in_hse06_ev": 3.86}, {"from_charge": "0", "to_charge": "−1", "above_valence_edge_in_hse06_ev": 6.0, "below_conduction_edge_in_hse06_ev": -0.3, "notes_on_hse06": ["Here it lies within the conduction band."]}, {"from_charge": "−1", "to_charge": "0", "above_valence_edge_in_hse06_ev": 2.7, "below_conduction_edge_in_hse06_ev": 3.0}], "u_by_charge_in_hse06_ev": {"+1": 1.91, "0": 0.99}, "states_in_hse06": [{"charge": "+2", "unpaired_electrons": 0, "lowest_of_the_charges_tried_at_fermi_levels": "below 1.06 eV", "formation_energy_in_r2scan_ev": 2.37, "correction_included_in_hse06_ev": 1.69, "bonds_of_the_added_W": "O at 1.76, O at 1.77, O at 1.78, N at 1.81 Å", "unpaired_electrons_tried_in_either_method": [0, 2], "starts": {"HSE06": 1, "r²SCAN": 9}, "largest_force_ev_per_angstrom": 0.045, "relaxed_positions_of_atoms_that_moved_over_0.15_angstrom": {"O24": [1.72, 6.93, 2.72], "O36": [3.33, 4.63, 9.24], "O42": [3.1, 2.62, -0.03], "O50": [7.58, 6.16, -0.08], "O59": [3.13, 4.92, 1.76], "O65": [5.42, 4.61, -0.11], "Si73": [3.03, 6.1, 3.02], "Si79": [3.06, 1.15, 10.13], "Si92": [6.23, 5.49, 10.19]}}, {"charge": "+1", "unpaired_electrons": 1, "carriers": "on or beside the defect", "lowest_of_the_charges_tried_at_fermi_levels": "above 1.06 eV and below 2.97 eV", "formation_energy_in_r2scan_ev": 2.86, "correction_included_in_hse06_ev": 0.51, "bonds_of_the_added_W": "O at 1.81, O at 1.81, O at 1.83, N at 1.87 Å", "atoms_with_most_spin": [{"atom": "W110", "spin": 0.72}], "unpaired_electrons_tried_in_either_method": [1], "starts": {"HSE06": 1, "r²SCAN": 10}, "largest_force_ev_per_angstrom": 0.019, "relaxed_positions_of_atoms_that_moved_over_0.15_angstrom": {"N15": [5.15, 2.66, 1.76], "O21": [1.54, 0.71, 9.81], "O24": [1.72, 7.01, 2.79], "O33": [6.64, 7.04, 2.18], "O36": [3.35, 4.63, 9.24], "O42": [3.02, 2.53, 0.07], "O50": [7.63, 6.2, -0.12], "O59": [2.99, 5.08, 1.6], "O65": [5.45, 4.75, 0.09], "Si73": [2.99, 6.07, 2.94], "Si79": [3.04, 1.17, 10.18], "Si92": [6.2, 5.46, 10.27]}}, {"charge": "0", "unpaired_electrons": 2, "carriers": "on or beside the defect", "lowest_of_the_charges_tried_at_fermi_levels": "above 2.97 eV and below 3.96 eV", "formation_energy_in_r2scan_ev": 5.29, "bonds_of_the_added_W": "O at 1.86, O at 1.88, O at 1.88, N at 1.97 Å", "atoms_with_most_spin": [{"atom": "W110", "spin": 1.45}, {"atom": "O65", "spin": 0.11, "from_the_added_atom_angstrom": 1.9, "bonds": "Si at 1.60, W at 1.88 Å"}, {"atom": "O42", "spin": 0.1, "from_the_added_atom_angstrom": 1.9, "bonds": "Si at 1.61, W at 1.88 Å"}], "other_minima": [{"uncorrected_energy_over_this_in_hse06_ev": 0.2, "unpaired_electrons": 0}, {"uncorrected_energy_over_this_in_hse06_ev": 0.27, "unpaired_electrons": 0}], "unpaired_electrons_tried_in_either_method": [0, 2], "starts": {"HSE06": 3, "r²SCAN": 13}, "largest_force_ev_per_angstrom": 0.027, "relaxed_positions_of_atoms_that_moved_over_0.15_angstrom": {"N6": [7.77, 2.91, 0.38], "O21": [1.54, 0.69, 9.81], "O24": [1.68, 7.07, 2.9], "O25": [3.91, 0.01, 10.93], "O33": [6.6, 7.01, 2.15], "O36": [3.33, 4.63, 9.21], "O42": [3.01, 2.49, 0.09], "O50": [7.64, 6.2, -0.15], "O57": [0.31, 9.3, 2.43], "O59": [2.87, 5.16, 1.63], "O65": [5.55, 4.62, 0.02], "Si73": [2.95, 6.1, 2.96], "Si79": [3.03, 1.18, 10.23], "Si92": [6.2, 5.41, 10.26], "W110": [3.98, 3.94, 0.78]}}, {"charge": "−1", "unpaired_electrons": 1, "carriers": "on or beside the defect", "lowest_of_the_charges_tried_at_fermi_levels": "above 3.96 eV", "formation_energy_in_r2scan_ev": 8.39, "correction_included_in_hse06_ev": 0.17, "bonds_of_the_added_W": "N at 1.75, O at 1.87, O at 1.94, O at 1.96, Si at 2.49 Å", "atoms_with_most_spin": [{"atom": "W110", "spin": 0.57}, {"atom": "Si106", "spin": 0.15, "from_the_added_atom_angstrom": 2.5, "bonds": "N at 1.59, N at 1.78, W at 2.49 Å"}, {"atom": "O42", "spin": 0.1, "from_the_added_atom_angstrom": 1.9, "bonds": "Si at 1.61, W at 1.87 Å"}], "other_minima": [{"uncorrected_energy_over_this_in_hse06_ev": 0.87, "unpaired_electrons": 3, "carriers": "some trapped elsewhere in the film"}], "unpaired_electrons_tried_in_either_method": [1, 3], "starts": {"HSE06": 2, "r²SCAN": 18}, "largest_force_ev_per_angstrom": 0.043, "relaxed_positions_of_atoms_that_moved_over_0.15_angstrom": {"N1": [8.04, 10.52, 3.94], "N6": [7.72, 2.93, 0.54], "N9": [3.74, 1.91, 8.69], "N12": [6.47, 1.11, 2.4], "N15": [3.96, 2.47, 2.43], "O21": [1.56, 0.69, 9.75], "O24": [1.76, 6.97, 2.71], "O25": [3.88, 0.01, 10.93], "O33": [6.65, 7.02, 2.18], "O36": [3.37, 4.61, 9.11], "O37": [4.26, 7.03, 2.85], "O41": [3.43, 6.91, 7.92], "O42": [3.07, 2.6, -0.16], "O50": [7.62, 6.2, -0.12], "O52": [8.39, 7.97, 5.07], "O56": [4.23, 0.21, 3.71], "O59": [3.17, 5.09, 1.54], "O61": [3.57, 7.39, 5.45], "O62": [9.21, 0.86, 2.77], "O64": [7.36, 1.39, 5.27], "O65": [5.39, 4.71, 0.06], "O68": [3.28, 9.5, 4.17], "O69": [2.36, 6.72, 10.29], "Si79": [3.07, 1.17, 10.13], "Si94": [4.37, 8.74, 5.13], "Si101": [7.96, 11.46, 2.5], "Si106": [6.35, 2.29, 1.06], "Si107": [5.05, 1.56, 3.32], "Si109": [3.71, 10.32, 2.85], "W110": [4.18, 3.51, 1.03]}}], "notes_on_the_results": {"warnings": ["HSE06 often shares a hole between two O in silica, as at five of our six sites of Al there, where spin resonance finds it on one."]}}